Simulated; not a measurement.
{"formula": "K2CaInSb2", "space_group": "Ibam", "property": "Mössbauer parameters", "of": {"nucleus": "121Sb"}, "method": {"name": "r²SCAN+rVV10", "program": "dft", "known_error": "In our tests its isomer shifts missed 16 measured ones by 0.5 mm/s on average, and its quadrupole couplings missed 83 measured ones of various elements, three of them Sb's, by 10% in the median."}, "notes": ["The parameters are for atoms at rest. Velocities are for the γ ray of 37.13 keV. The coupling is eQVzz, for the ground level's tabulated quadrupole moment Q of −543 mb (Stone, IAEA, INDC(NDS)-0833, 2021).", "The isomer shift is against InSb, from the density at the nucleus by a straight line that is fitted to the measured shifts of 16 sites. In our tests that line put InSb itself at +0.47 mm/s, and not at zero. How well it ranks similar crystals hasn't been tested.", "Spin–orbit coupling is left out, which can move the gradients at and beside In and Sb. In our tests it moved some heavy elements' by next to nothing, and Bi's in Bi₂Se₃ by over half.", "Where the asymmetry is near 1, the signs and Vzz's axis say little."], "structure": {"cell": {"a": 7.034, "b": 16.576, "c": 7.383}, "sites": [["K", "8j", 0.2338, 0.3222, 0], ["Ca", "4a", 0, 0, 0.25], ["In", "4b", 0.5, 0, 0.25], ["Sb", "8j", 0.2456, 0.607, 0]], "relaxed_in": "r²SCAN+rVV10", "starting_structure": "a calculated one from the Alexandria database"}, "values": {"sites": {"Sb": {"isomer_shift_mm_per_s": 0.43, "quadrupole_coupling_mm_per_s": -10.16, "Vzz_1e21_V_per_m2": 23.2, "asymmetry": 0.92, "Vzz_axis": "at 37° to its shortest bond (to In)"}}}, "ground_state": {"method": "r²SCAN+rVV10", "program": "dft", "energy_above_hull_meV_per_atom": 66, "magnetic_order": "none"}, "notes_on_the_results": {"notes": ["By Löwdin's projections, Sb's valence shell holds 1.63 s and 4.10 p electrons, of which the p orbital along the axis of Vzz holds 1.20 electrons, and the two across it 1.45 each on average. These counts move charge from anions to cations, so they compare only between sites with like neighbours, and to about 0.03 electron. In our tests such counts followed large changes of a gradient, but not always those of about 10%. In a few test crystals an s electron was worth about −19 mm/s of shift, and a p electron +1."]}, "run_times": {"this_property": ["r²SCAN+rVV10 single point with electric field gradients, 2 runs (12 atoms): 21 s (200 k-points) and 28 s (480 k-points) on 16 vCPUs (Intel Xeon).", "r²SCAN+rVV10 single point (12 atoms, 200 k-points): 30 s on 16 vCPUs (Intel Xeon).", "Together these used 21 vCPU-minutes."]}}